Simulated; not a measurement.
{"formula": "NaCrO2", "space_group": "R-3m", "property": "Bader charges", "method": {"name": "r²SCAN+U (U = 1 eV on Cr), with Bader's analysis of the density", "program": "our DFT code", "known_error": "In our tests on over 100 crystals, our DFT code's and VASP's mean charges of an element differed by 0.01 e in the median, and by about 0.3 e at most, in perchlorates, where our DFT code's match a calculation with all the electrons."}, "notes": ["A Bader charge is not an oxidation state: in a salt it's usually smaller, and in an alloy it also counts how the atoms share the space.", "Our own script averages the atoms' charges, and gives any maximum of the density on a bond between two like atoms of a non-metal or metalloid to those atoms.", "The remaining notes are on the crystal's structure and ground state.", "In our tests on oxides, the gap in r²SCAN with a U missed measured ones by 0.5 eV on average, and was about as often too wide as too narrow.", "r²SCAN+U can choose the wrong magnetic order, or give one to a crystal that really has none."], "caution": "The crystal's structure or ground state is in some doubt; see the notes after the results.", "values": {"mean_charges_e": {"Na": 0.86, "Cr": 1.82, "O": -1.34}, "mean_basin_volumes_Å3": {"Na": 7.4, "Cr": 7.8, "O": 12.7}}, "structure": {"cell": {"a": 2.977, "c": 15.889}, "sites": [["Na", "3a", 0, 0, 0], ["Cr", "3b", 0, 0, 0.5], ["O", "6c", 0, 0, 0.233]], "relaxed_in": "r²SCAN+U (U = 1 eV on Cr)", "starting_structure": "a calculated one from the Materials Project"}, "ground_state": {"method": "r²SCAN+U", "program": "our DFT code", "energy_above_hull_meV_per_atom": 0, "magnetic_order": "antiferromagnetic"}, "notes_on_the_results": {"notes": ["The remaining notes are on the crystal's structure and ground state.", "A non-collinear magnetic order, of which none was calculated, is likely to be lower.", "In its magnetic order, a distortion strains the crystal by up to 0.3% and shifts atoms by up to 0.01 Å, which is averaged out in the structure that is given."]}, "run_times": {"this_property": ["Our DFT code, r²SCAN+U single point with Bader charges (16 atoms, 400 k-points, spin-polarised): 32 s on 16 vCPUs (AMD EPYC)."]}}